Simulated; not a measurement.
{"formula": "EuB6", "space_group": "Pm-3m", "property": "the elastic constants, and the bulk, shear and Young's moduli", "method": {"name": "small strains, starting from the crystal as relaxed in optB88-vdW", "program": "VASP 6.6.1", "run_in": "optB88-vdW", "as_run": ["VASP strained the relaxed crystal, in optB88-vdW."], "in_general": "The cell is strained slightly along each independent direction, its atoms are relaxed, and the elastic constants are read from the stresses, in the ground state's own method and magnetic order. The moduli are Hill's means for a dense polycrystal at 0 K. They say how a perfect crystal gives at first, and nothing of when it yields or breaks. Our DFT code, VASP or ABINIT gives the forces and stresses, and our own scripts fit the constants to them. Outside our DFT code they also relax the atoms, and they correct VASP's stress for its cutoff."}, "notes": ["VASP strained the relaxed crystal, in optB88-vdW."], "caution": "Some of these results are doubtful; see the notes after them.", "structure": {"cell": {"a": 4.151}, "sites": [["Eu", "1a", 0, 0, 0], ["B", "6f", 0.2006, 0.5, 0.5]], "relaxed_in": "optB88-vdW", "starting_structure": "a measured one from the Crystallography Open Database"}, "values": {"bulk_modulus_in_GPa": 155, "shear_modulus_in_GPa": 108, "Young's_modulus_in_GPa": 262}, "notes_on_the_results": {"notes": ["Elastic constants in GPa (atoms relaxed under strains of about 2%): C₁₁ = 437, C₁₂ = 14.3, C₄₄ = 65.9.", "A polycrystal, by Hill's mean: bulk modulus 155 GPa, shear modulus 108 GPa, Young's modulus 262 GPa, Poisson's ratio 0.22. The crystal is so anisotropic that the mean is only a rough guide, since Reuss's and Voigt's bounds put the shear modulus between 91.0 and 124 GPa."]}, "run_times": {"this_calculation": ["The learned potential PET-OMat, finite-difference Hessian to precondition DFT's relaxation, 3 runs (7 atoms): 11 to 13 s each on 4 vCPUs (AMD EPYC), summing to 36 s.", "VASP, optB88-vdW relaxation in a fixed cell for the elastic constants, 3 runs (7 atoms, 16×16×16 k-mesh, spin-polarised): from 2.5 min (2 steps) to 16 min (3 steps) on 16 vCPUs, summing to 28 min.", "Together these used 7.6 vCPU-hours."]}}